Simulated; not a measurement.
{"property": "binding energies and charge levels of a defect pair", "host": "wurtzite GaN", "formula": "GaN", "space_group": "P6_3mc", "defect": "a vacancy of Ga next to an interstitial H", "symbol": "v_Ga–H_i", "method": "The defects' values and the gaps are calculated by DFT, and not measured. The main ones are the hybrid HSE06's, with r²SCAN's beside them where those were obtained. The program is the DFT code (and for some runs version 0.2.0), a plane-wave PAW code, at 420 eV, with one mean-value k-point in each supercell. In every functional the cell is held at r²SCAN's lattice, and the host's sites and the distances between them are r²SCAN's. At each charge r²SCAN relaxed many starts in the small cell (sites, bonds made or broken, spins and random moves), and the best of those in the main cell. HSE06 then relaxed the best few at the charges that might be stable, with further starts where a carrier might settle on one atom. Charged cells have Kumagai and Oba's correction (Phys. Rev. B 89, 195205), by our own code, with the static permittivity. Band edges are the perfect crystal's in the same functional, a hybrid's from a coarse mesh plus r²SCAN's change to a fine one, and they aren't shifted to the measured gap. As a check of the size, r²SCAN's lowest structures were relaxed again in the large cell. There is no spin–orbit coupling, dispersion term or vibrational energy. Each run's spin is collinear and fixed. Open shells with no net spin were tried only on dangling bonds in a covalent crystal, or where some moments had turned over by themselves. Holes on separate anions were mostly tried only with parallel spins, so their net spin is undecided.", "known_error": "Against 60 measured levels of pairs, most of them in Si and none a deep one in an oxide, this method's HSE06 missed by 0.09 eV on average and by at most 0.42, so close levels or spins may be in the wrong order, and 14 of the 60 came out metastable or at or beyond a band's edge. Against 18 measured binding energies HSE06 missed by 0.21 eV on average and by at most 0.74, nearly always binding too strongly. Other functionals' values weren't checked against measurements. Levels in wide-gap oxides and nitrides are probably less sure, since they move with the share of exact exchange. The large cell moved about 95% of r²SCAN's levels and bindings by 0.09 eV or less, though it tends to move a layered host's further. Searching 61 defects again, with three times the random moves, found a lower state in HSE06 for 5 of them, by 0.2 to 0.5 eV, and at 7 of 183 stable charges.", "definitions": "The two parts are nearest neighbours of their kinds of site, and an interstitial lies beside its partner or on an atom beside it. A binding energy is the separate parts' energy less the pair's, so it's positive where they attract. At a fixed charge the parts share it in the cheapest way that their counted states allow, which may leave a hole (h⁺) or an electron (e⁻) to the crystal. At a given Fermi level each has its own stable charge, and electrons come and go at that level. A neutral defect is the lowest of its neutral state and its charged ones with their carriers given to the crystal, at the band's edge or self-trapped. Each charge has the lowest sites, shape and spin that were found for it, so a level may join states on unlike sites. Levels are thermodynamic. Stable charges, structures and unlabelled values are HSE06's. A level at or just beyond an edge is of a localised state, and may lie inside the real gap, above all where HSE06's is too narrow. Another functional's values are for the same charges, from its own valence band, and may lie outside its own gap. They're left out where no such state was obtained in it, or its lowest isn't counted. A state isn't counted if a carrier has over 30% of its weight spread on the far half of the atoms, so shallow, hydrogen-like levels are missing, and such a donor or acceptor shows as charged across the gap. Nor is one in which the host breaks down at an extreme charge, by joining its anions with more holes than the parts bring or by further atoms leaving their sites, though most that have a milder charge's shape do count, as do most pairs with v_O at +2. Such states weren't searched in full. A state's energy is its cell's less the perfect cell's, with its electrons exchanged at the valence band's top and no reservoir for its atoms. Its nearest atoms are in Å from its middle. An atom's moment is the spin in its share of the cell, which can be a neighbour's dangling bond's. A small v is a vacancy.", "notes_with_values_in_HSE06_unless_they_name_another_method": ["Some of these results are doubtful; see the notes after them."], "band_gap_eV": {"HSE06": 3.2, "r2SCAN": 2.35}, "binding_energies": {"at_fixed_charge": [{"reaction": "v_Ga(0) + H_i(+1) → v_Ga–H_i(+1)", "binding_eV": {"HSE06": 2.62, "r2SCAN": 2.45, "r2SCAN_in_the_large_cell": 2.45}}, {"reaction": "v_Ga(-1) + H_i(+1) → v_Ga–H_i(0)", "binding_eV": {"HSE06": 3.37, "r2SCAN": 3.35, "r2SCAN_in_the_large_cell": 3.37}}, {"reaction": "v_Ga(-2) + H_i(+1) → v_Ga–H_i(-1)", "binding_eV": {"HSE06": 3.91, "r2SCAN": 3.87, "r2SCAN_in_the_large_cell": 3.88}}, {"reaction": "v_Ga(-3) + H_i(+1) → v_Ga–H_i(-2)", "binding_eV": {"HSE06": 4.39, "r2SCAN": 4.34, "r2SCAN_in_the_large_cell": 4.35}}], "by_fermi_level_in_HSE06": [{"fermi_level": "the valence band's top", "reaction": "v_Ga(+1) + H_i(+1) + e⁻ → v_Ga–H_i(+1)", "binding_eV": {"HSE06": 1.9}}, {"fermi_level": "mid-gap", "reaction": "v_Ga(-1) + H_i(+1) + e⁻ → v_Ga–H_i(-1)", "binding_eV": {"HSE06": 3.67}}, {"fermi_level": "the conduction band's bottom", "reaction": "v_Ga(-3) + H_i(-1) → v_Ga–H_i(-2) + 2 e⁻", "binding_eV": {"HSE06": 3.65}}], "between_neutral_defects_in_HSE06": {"binding_eV": {"HSE06": 5.15}, "with_their_carriers_in_the_crystal": ["H_i(+1)"]}}, "stable_charges_in_HSE06": [1, 0, -1, -2], "charge_transition_levels": [{"transition": "(+1/0)", "above_valence_band_eV": {"HSE06": 0.67, "r2SCAN": 0.08, "r2SCAN_in_the_large_cell": 0.08}, "below_conduction_band_in_HSE06_eV": 2.52}, {"transition": "(0/-1)", "above_valence_band_eV": {"HSE06": 1.29, "r2SCAN": 0.85, "r2SCAN_in_the_large_cell": 0.85}, "below_conduction_band_in_HSE06_eV": 1.9}, {"transition": "(-1/-2)", "above_valence_band_eV": {"HSE06": 1.74, "r2SCAN": 1.26, "r2SCAN_in_the_large_cell": 1.27}, "below_conduction_band_in_HSE06_eV": 1.46}], "parts_alone": {"v_Ga": {"stable_charges_in_HSE06": [1, 0, -1, -2, -3], "charge_transition_levels": [{"transition": "(+1/0)", "above_valence_band_eV": {"HSE06": 0.72, "r2SCAN": 0.04, "r2SCAN_in_the_large_cell": 0.04}, "below_conduction_band_in_HSE06_eV": 2.48}, {"transition": "(0/-1)", "above_valence_band_eV": {"HSE06": 1.42, "r2SCAN": 0.98, "r2SCAN_in_the_large_cell": 1.0}, "below_conduction_band_in_HSE06_eV": 1.78}, {"transition": "(-1/-2)", "above_valence_band_eV": {"HSE06": 1.83, "r2SCAN": 1.36, "r2SCAN_in_the_large_cell": 1.35}, "below_conduction_band_in_HSE06_eV": 1.37}, {"transition": "(-2/-3)", "above_valence_band_eV": {"HSE06": 2.22, "r2SCAN": 1.74, "r2SCAN_in_the_large_cell": 1.74}, "below_conduction_band_in_HSE06_eV": 0.98}]}, "H_i": {"stable_charges_in_HSE06": [1, -1], "charge_transition_levels": [{"transition": "(+1/-1)", "above_valence_band_eV": {"HSE06": 2.83, "r2SCAN": 2.22, "r2SCAN_in_the_large_cell": 2.22}, "below_conduction_band_in_HSE06_eV": 0.37}], "levels_of_metastable_charges_between": [{"transition": "(0/-1)", "above_valence_band_eV": {"HSE06": 2.01, "r2SCAN": 1.48}, "below_conduction_band_in_HSE06_eV": 1.18}]}}, "states": [{"method": "HSE06", "charge": 2, "stable_for_fermi_levels_eV": null, "net_spin_μB": 0, "structure": "One H lies between the sites, with 1 N at 1.02 Å. A 4-fold site of Ga is empty, 1.00 Å from the H.", "energy_eV": {"HSE06": 3774.23}, "of_which_Kumagai_Oba_correction_eV": 0.211}, {"method": "HSE06", "charge": 1, "stable_for_fermi_levels_eV": [0.0, 0.67], "net_spin_μB": 1, "structure": "One H lies between the sites, with 1 N at 1.02 Å. A 4-fold site of Ga is empty, 1.00 Å from the H. Its largest moments, in μB, are 0.85 on N, -0.84 on N and 0.84 on N. With opposed moments it may be a broken-symmetry stand-in, in which case the true spin state and the gaps to other spins may differ.", "energy_eV": {"HSE06": 3772.168}, "of_which_Kumagai_Oba_correction_eV": 0.032, "nearest_atoms": ["H 0.00 0.47 -0.17", "N 0.00 1.44 -0.49", "N 1.79 -1.51 -0.55", "N -1.80 -1.51 -0.55", "N 0.00 -0.47 2.38", "Ga 0.00 1.37 -2.46", "Ga 1.62 2.31 0.18", "Ga -1.62 2.31 0.18"], "next_state_found": {"method": "HSE06", "higher_by_eV": {"HSE06": 0.03}, "net_spin_μB": 3, "structure": "One H lies between the sites, with 1 N at 1.02 Å. A 4-fold site of Ga is empty, 1.00 Å from the H. Its largest moments, in μB, are 0.86 on N, 0.85 on N and 0.85 on N."}}, {"method": "HSE06", "charge": 0, "stable_for_fermi_levels_eV": [0.67, 1.29], "net_spin_μB": 2, "structure": "One H lies between the sites, with 1 N at 1.02 Å. A 4-fold site of Ga is empty, 1.00 Å from the H. Its largest moments, in μB, are 0.82 on N, 0.82 on N and 0.12 on N.", "energy_eV": {"HSE06": 3772.841}, "of_which_Kumagai_Oba_correction_eV": 0, "nearest_atoms": ["H 0.42 -0.24 -0.13", "N 1.24 -0.71 -0.53", "N -0.42 0.24 2.11", "N -2.22 -0.79 -0.59", "N -0.42 2.32 -0.59", "Ga 1.18 -2.54 0.15", "Ga 2.79 0.25 0.15", "Ga 1.17 -0.68 -2.48"], "next_state_found": {"method": "HSE06", "higher_by_eV": {"HSE06": 0.01}, "net_spin_μB": 0, "structure": "One H lies between the sites, with 1 N at 1.02 Å. A 4-fold site of Ga is empty, 1.00 Å from the H. Its largest moments, in μB, are 0.84 on N and -0.84 on N. With opposed moments it may be a broken-symmetry stand-in, in which case the true spin state and the gaps to other spins may differ."}}, {"method": "HSE06", "charge": -1, "stable_for_fermi_levels_eV": [1.29, 1.74], "net_spin_μB": 1, "structure": "One H lies between the sites, with 1 N at 1.03 Å. A 4-fold site of Ga is empty, 0.99 Å from the H. Its largest moments, in μB, are 0.83 on N.", "energy_eV": {"HSE06": 3774.135}, "of_which_Kumagai_Oba_correction_eV": 0.298, "nearest_atoms": ["H 0.42 -0.21 -0.15", "N 1.23 -0.74 -0.51", "N -0.42 2.14 -0.53", "N -0.42 0.18 2.20", "N -2.23 -0.83 -0.58", "Ga 2.77 0.23 0.16", "Ga 1.16 -0.70 -2.46", "Ga 1.17 -2.56 0.17"], "next_state_found": {"method": "HSE06", "higher_by_eV": {"HSE06": 0.03}, "net_spin_μB": 1, "structure": "One H lies between the sites, with 1 N at 1.03 Å. A 4-fold site of Ga is empty, 1.00 Å from the H. Its largest moments, in μB, are 0.83 on N."}}, {"method": "HSE06", "charge": -2, "stable_for_fermi_levels_eV": [1.74, 3.2], "net_spin_μB": 0, "structure": "One H lies between the sites, with 1 N at 1.03 Å. A 4-fold site of Ga is empty, 0.97 Å from the H.", "energy_eV": {"HSE06": 3775.872}, "of_which_Kumagai_Oba_correction_eV": 0.921, "nearest_atoms": ["H -0.40 -0.23 -0.16", "N -1.24 -0.72 -0.50", "N 0.38 2.19 -0.53", "N 2.10 -0.77 -0.53", "N 0.38 0.22 2.27", "Ga -1.17 -2.53 0.18", "Ga -1.17 -0.68 -2.45", "Ga -2.78 0.25 0.17"], "next_state_found": {"method": "HSE06", "higher_by_eV": {"HSE06": 0.03}, "net_spin_μB": 0, "structure": "One H lies between the sites, with 1 N at 1.03 Å. A 4-fold site of Ga is empty, 0.99 Å from the H."}}], "search": {"charges_tried": [-4, -3, -2, -1, 0, 1, 2], "r2SCAN_relaxations_in_the_small_cell": 394, "r2SCAN_relaxations_in_the_main_cell": 31, "HSE06_relaxations": 24}, "host_crystal": {"lattice": "relaxed in r²SCAN", "primitive_cell_Å": ["3.1830 0.0000 0.0000", "-1.5915 2.7566 0.0000", "0.0000 0.0000 5.1833"], "atoms_Å": ["Ga 0.0000 1.8377 0.0001", "Ga 1.5915 0.9189 2.5917", "N 0.0000 1.8377 1.9530", "N 1.5915 0.9189 4.5447"], "static_permittivity_in_r2SCAN_xx_yy_zz": [9.6, 9.6, 10.6], "supercells": {"small": {"atoms": 72, "nearest_image_Å": 9.9}, "main": {"atoms": 156, "nearest_image_Å": 12.6, "matrix": [[3, -1, 1], [-2, -3, 2], [1, -2, -2]], "k_point": [0.23, 0.27, 0.25]}, "large": {"atoms": 312, "nearest_image_Å": 16.4}}}, "notes_on_the_results": {"notes_with_values_in_HSE06_unless_they_name_another_method": ["v_Ga–H_i(+1) has another spin within 0.1 eV, so its spin is undecided.", "v_Ga–H_i(0) has another spin within 0.1 eV, so its spin is undecided.", "v_Ga–H_i(+2) has a state in which atoms of the host have joined or left their sites to take the further holes, which isn't counted. It would lie under the less positive charges for a Fermi level below 0.37 eV.", "v_Ga(+1) has another spin within 0.1 eV, so its spin is undecided.", "v_Ga(0) has another spin within 0.1 eV, so its spin is undecided.", "v_Ga(+2) has a state in which atoms of the host have joined or left their sites to take the further holes, which isn't counted. It would lie under the less positive charges for a Fermi level below 0.34 eV.", "v_Ga(+3) has a state in which atoms of the host have joined or left their sites to take the further holes, which isn't counted. It would lie under the less positive charges for a Fermi level below 0.28 eV."]}, "run_times": ["search of many r²SCAN relaxations, four at a time, in the small cell, 12 runs (71 to 73 atoms): 564 to 2,184 s each on 16 vCPUs (AMD EPYC).", "r²SCAN relaxation, in the main cell, 32 runs: 49 to 313 s each on 8 vCPUs (AMD EPYC).", "HSE06 band edges, in the primitive cell (4 atoms): 11 s on 32 vCPUs (AMD EPYC).", "r²SCAN band edges, in the primitive cell, 2 runs (4 atoms): 6 to 9 s each on 32 vCPUs (AMD EPYC).", "HSE06 relaxation, in the main cell, 25 runs: 6 to 26 s each on one H100.", "r²SCAN relaxation, in the large cell: 58 s on 32 vCPUs (AMD EPYC).", "r²SCAN relaxation, in the large cell, 4 runs: 6 to 10 s each on one H100."]}